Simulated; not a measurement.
{"formula": "KMnP4O12", "space_group": "C2/m", "property": "infrared spectrum", "method": {"name": "r²SCAN+U (U = 1.7 eV on Mn), from the harmonic vibrations at Γ and the Born charges, with those charges from Berry phases, and with the electronic permittivity in HSE06", "program": "dft", "known_error": "In our tests of r²SCAN on 200 measured infrared and Raman lines of 41 crystals, half of the frequencies were within 1.6% and nine in ten within 7%, soft ones worst, but no intensity was compared with a measurement; none of those tests was on a magnet."}, "notes": ["In our tests HSE06's electronic permittivity was 5% below the measured one in MnO, and 7 to 25% below PBEsol+U's in four oxides.", "By symmetry, the optical modes are 26Ag + 25Bg, seen in Raman spectra alone; and 26Au + 28Bu, seen in infrared spectra alone.", "Only a few kinds of bond are examined in naming a mode's motion, so it may also stretch others.", "The lines are at their harmonic, transverse frequencies. Stability away from Γ wasn't calculated. Intensities are areas, averaged over directions and for a mole of the formula as it's written. A relative one has the largest as 100, and is null where symmetry forbids the line. Brackets give the direction of the field that is absorbed. Only the main shares of the kinetic energy are given.", "The remaining notes are on the crystal's structure and ground state.", "In our tests on oxides, the gap in r²SCAN with a U missed measured ones by 0.5 eV on average, and was about as often too wide as too narrow.", "r²SCAN+U can choose the wrong magnetic order, or give one to a crystal that really has none."], "values": {"infrared_active_lines": 54, "strongest_line_cm-1": 909, "its_intensity_km_per_mol": 2858, "total_intensity_km_per_mol": 14235, "highest_polar_longitudinal_frequency_cm-1": 1330, "lines": [{"frequency_cm-1": 38, "symmetry": "Bg", "relative_intensity": null, "raman_active": true, "kinetic_energy": "O 93%", "motion": "bends P₈O₂₄ groups"}, {"frequency_cm-1": 73, "symmetry": "Bu (⊥ b)", "relative_intensity": 0, "raman_active": false, "kinetic_energy": "K 46%, O 37%"}, {"frequency_cm-1": 76, "symmetry": "Au (∥ b)", "relative_intensity": 0, "raman_active": false, "kinetic_energy": "O 58%, P 25%, Mn 16%", "motion": "bends P₈O₂₄ groups"}, {"frequency_cm-1": 83, "symmetry": "Bu (⊥ b)", "relative_intensity": 1, "raman_active": false, "kinetic_energy": "O 43%, K 43%"}, {"frequency_cm-1": 86, "symmetry": "Ag", "relative_intensity": null, "raman_active": true, "kinetic_energy": "K 91%"}, {"frequency_cm-1": 91, "symmetry": "Bg", "relative_intensity": null, "raman_active": true, "kinetic_energy": "O 66%, P 28%", "motion": "bends P₈O₂₄ groups"}, {"frequency_cm-1": 96, "symmetry": "Ag", "relative_intensity": null, "raman_active": true, "kinetic_energy": "O 58%, P 26%, K 16%"}, {"frequency_cm-1": 101, "symmetry": "Bu (⊥ b)", "relative_intensity": 0, "raman_active": false, "kinetic_energy": "K 72%, O 17%"}, {"frequency_cm-1": 106, "symmetry": "Bg", "relative_intensity": null, "raman_active": true, "kinetic_energy": "O 48%, K 27%, P 24%", "motion": "turns P₈O₂₄ groups"}, {"frequency_cm-1": 117, "symmetry": "Ag", "relative_intensity": null, "raman_active": true, "kinetic_energy": "O 70%, K 17%"}, {"frequency_cm-1": 117, "symmetry": "Bg", "relative_intensity": null, "raman_active": true, "kinetic_energy": "K 63%, O 25%"}, {"frequency_cm-1": 119, "symmetry": "Au (∥ b)", "relative_intensity": 2, "raman_active": false, "kinetic_energy": "K 68%, O 20%"}, {"frequency_cm-1": 126, "symmetry": "Ag", "relative_intensity": null, "raman_active": true, "kinetic_energy": "K 55%, O 38%"}, {"frequency_cm-1": 131, "symmetry": "Bu (⊥ b)", "relative_intensity": 1, "raman_active": false, "kinetic_energy": "O 77%", "motion": "bends P₈O₂₄ groups"}, {"frequency_cm-1": 133, "symmetry": "Au (∥ b)", "relative_intensity": 0, "raman_active": false, "kinetic_energy": "O 60%, Mn 24%", "motion": "bends P₈O₂₄ groups"}, {"frequency_cm-1": 137, "symmetry": "Ag", "relative_intensity": null, "raman_active": true, "kinetic_energy": "O 64%, P 19%, K 18%", "motion": "bends P₈O₂₄ groups"}, {"frequency_cm-1": 152, "symmetry": "Bu (⊥ b)", "relative_intensity": 0, "raman_active": false, "kinetic_energy": "O 63%, P 20%", "motion": "bends P₈O₂₄ groups"}, {"frequency_cm-1": 164, "symmetry": "Bg", "relative_intensity": null, "raman_active": true, "kinetic_energy": "O 67%, P 31%"}, {"frequency_cm-1": 164, "symmetry": "Au (∥ b)", "relative_intensity": 0, "raman_active": false, "kinetic_energy": "O 68%, K 16%, P 16%", "motion": "bends P₈O₂₄ groups"}, {"frequency_cm-1": 180, "symmetry": "Au (∥ b)", "relative_intensity": 0, "raman_active": false, "kinetic_energy": "O 65%, Mn 23%", "motion": "bends P₈O₂₄ groups"}, {"frequency_cm-1": 183, "symmetry": "Bu (⊥ b)", "relative_intensity": 0, "raman_active": false, "kinetic_energy": "O 63%, Mn 22%", "motion": "bends P₈O₂₄ groups"}, {"frequency_cm-1": 187, "symmetry": "Au (∥ b)", "relative_intensity": 0, "raman_active": false, "kinetic_energy": "O 79%", "motion": "bends P₈O₂₄ groups"}, {"frequency_cm-1": 188, "symmetry": "Bg", "relative_intensity": null, "raman_active": true, "kinetic_energy": "O 79%, P 20%", "motion": "bends P₈O₂₄ groups"}, {"frequency_cm-1": 191, "symmetry": "Ag", "relative_intensity": null, "raman_active": true, "kinetic_energy": "O 83%, P 17%", "motion": "bends P₈O₂₄ groups"}, {"frequency_cm-1": 202, "symmetry": "Ag", "relative_intensity": null, "raman_active": true, "kinetic_energy": "O 88%", "motion": "bends P₈O₂₄ groups"}, {"frequency_cm-1": 202, "symmetry": "Bu (⊥ b)", "relative_intensity": 0, "raman_active": false, "kinetic_energy": "O 78%", "motion": "bends P₈O₂₄ groups"}, {"frequency_cm-1": 208, "symmetry": "Bu (⊥ b)", "relative_intensity": 0, "raman_active": false, "kinetic_energy": "O 91%", "motion": "bends P₈O₂₄ groups"}, {"frequency_cm-1": 210, "symmetry": "Ag", "relative_intensity": null, "raman_active": true, "kinetic_energy": "O 83%, P 15%", "motion": "bends P₈O₂₄ groups"}, {"frequency_cm-1": 224, "symmetry": "Au (∥ b)", "relative_intensity": 0, "raman_active": false, "kinetic_energy": "O 53%, Mn 32%", "motion": "bends P₈O₂₄ groups"}, {"frequency_cm-1": 228, "symmetry": "Bg", "relative_intensity": null, "raman_active": true, "kinetic_energy": "O 78%, P 22%", "motion": "bends P₈O₂₄ groups"}, {"frequency_cm-1": 234, "symmetry": "Bg", "relative_intensity": null, "raman_active": true, "kinetic_energy": "O 90%", "motion": "bends P₈O₂₄ groups"}, {"frequency_cm-1": 242, "symmetry": "Ag", "relative_intensity": null, "raman_active": true, "kinetic_energy": "O 78%, P 22%", "motion": "bends P₈O₂₄ groups"}, {"frequency_cm-1": 243, "symmetry": "Bu (⊥ b)", "relative_intensity": 6, "raman_active": false, "kinetic_energy": "O 48%, Mn 37%", "motion": "bends P₈O₂₄ groups"}, {"frequency_cm-1": 251, "symmetry": "Au (∥ b)", "relative_intensity": 0, "raman_active": false, "kinetic_energy": "O 52%, Mn 35%", "motion": "bends P₈O₂₄ groups"}, {"frequency_cm-1": 267, "symmetry": "Bu (⊥ b)", "relative_intensity": 3, "raman_active": false, "kinetic_energy": "O 58%, Mn 23%, P 18%", "motion": "bends P₈O₂₄ groups"}, {"frequency_cm-1": 281, "symmetry": "Ag", "relative_intensity": null, "raman_active": true, "kinetic_energy": "O 82%, P 18%", "motion": "bends P₈O₂₄ groups"}, {"frequency_cm-1": 281, "symmetry": "Au (∥ b)", "relative_intensity": 0, "raman_active": false, "kinetic_energy": "O 51%, Mn 44%"}, {"frequency_cm-1": 284, "symmetry": "Bg", "relative_intensity": null, "raman_active": true, "kinetic_energy": "O 87%", "motion": "bends P₈O₂₄ groups"}, {"frequency_cm-1": 296, "symmetry": "Au (∥ b)", "relative_intensity": 2, "raman_active": false, "kinetic_energy": "O 66%, Mn 25%", "motion": "bends P₈O₂₄ groups"}, {"frequency_cm-1": 330, "symmetry": "Ag", "relative_intensity": null, "raman_active": true, "kinetic_energy": "O 93%", "motion": "bends P₈O₂₄ groups"}, {"frequency_cm-1": 330, "symmetry": "Bu (⊥ b)", "relative_intensity": 2, "raman_active": false, "kinetic_energy": "O 84%", "motion": "bends P₈O₂₄ groups"}, {"frequency_cm-1": 333, "symmetry": "Bg", "relative_intensity": null, "raman_active": true, "kinetic_energy": "O 80%, P 20%", "motion": "bends P₈O₂₄ groups"}, {"frequency_cm-1": 349, "symmetry": "Bu (⊥ b)", "relative_intensity": 12, "raman_active": false, "kinetic_energy": "O 45%, Mn 41%"}, {"frequency_cm-1": 350, "symmetry": "Au (∥ b)", "relative_intensity": 0, "raman_active": false, "kinetic_energy": "O 77%, P 17%", "motion": "bends P₈O₂₄ groups"}, {"frequency_cm-1": 362, "symmetry": "Bg", "relative_intensity": null, "raman_active": true, "kinetic_energy": "O 90%", "motion": "bends P₈O₂₄ groups"}, {"frequency_cm-1": 363, "symmetry": "Bu (⊥ b)", "relative_intensity": 8, "raman_active": false, "kinetic_energy": "O 56%, Mn 40%"}, {"frequency_cm-1": 369, "symmetry": "Au (∥ b)", "relative_intensity": 3, "raman_active": false, "kinetic_energy": "O 71%, P 16%", "motion": "bends P₈O₂₄ groups"}, {"frequency_cm-1": 378, "symmetry": "Ag", "relative_intensity": null, "raman_active": true, "kinetic_energy": "O 90%", "motion": "bends P₈O₂₄ groups"}, {"frequency_cm-1": 387, "symmetry": "Bu (⊥ b)", "relative_intensity": 0, "raman_active": false, "kinetic_energy": "O 85%", "motion": "bends P₈O₂₄ groups"}, {"frequency_cm-1": 403, "symmetry": "Ag", "relative_intensity": null, "raman_active": true, "kinetic_energy": "O 88%", "motion": "bends P₈O₂₄ groups"}, {"frequency_cm-1": 425, "symmetry": "Bu (⊥ b)", "relative_intensity": 24, "raman_active": false, "kinetic_energy": "O 80%, P 19%", "motion": "bends P₈O₂₄ groups"}, {"frequency_cm-1": 427, "symmetry": "Au (∥ b)", "relative_intensity": 5, "raman_active": false, "kinetic_energy": "O 78%", "motion": "bends P₈O₂₄ groups"}, {"frequency_cm-1": 431, "symmetry": "Bg", "relative_intensity": null, "raman_active": true, "kinetic_energy": "O 74%, P 26%", "motion": "bends P₈O₂₄ groups"}, {"frequency_cm-1": 450, "symmetry": "Bg", "relative_intensity": null, "raman_active": true, "kinetic_energy": "O 76%, P 24%", "motion": "bends P₈O₂₄ groups"}, {"frequency_cm-1": 458, "symmetry": "Bg", "relative_intensity": null, "raman_active": true, "kinetic_energy": "O 62%, P 38%", "motion": "bends P₈O₂₄ groups"}, {"frequency_cm-1": 465, "symmetry": "Ag", "relative_intensity": null, "raman_active": true, "kinetic_energy": "O 89%", "motion": "bends P₈O₂₄ groups"}, {"frequency_cm-1": 466, "symmetry": "Au (∥ b)", "relative_intensity": 11, "raman_active": false, "kinetic_energy": "O 56%, P 38%", "motion": "bends P₈O₂₄ groups"}, {"frequency_cm-1": 475, "symmetry": "Bu (⊥ b)", "relative_intensity": 11, "raman_active": false, "kinetic_energy": "O 67%, P 30%", "motion": "bends P₈O₂₄ groups"}, {"frequency_cm-1": 485, "symmetry": "Ag", "relative_intensity": null, "raman_active": true, "kinetic_energy": "O 91%", "motion": "bends P₈O₂₄ groups"}, {"frequency_cm-1": 487, "symmetry": "Au (∥ b)", "relative_intensity": 5, "raman_active": false, "kinetic_energy": "O 81%, P 17%", "motion": "bends P₈O₂₄ groups"}, {"frequency_cm-1": 494, "symmetry": "Bu (⊥ b)", "relative_intensity": 0, "raman_active": false, "kinetic_energy": "O 75%, P 20%", "motion": "bends P₈O₂₄ groups"}, {"frequency_cm-1": 517, "symmetry": "Bg", "relative_intensity": null, "raman_active": true, "kinetic_energy": "O 72%, P 28%", "motion": "bends P₈O₂₄ groups"}, {"frequency_cm-1": 520, "symmetry": "Ag", "relative_intensity": null, "raman_active": true, "kinetic_energy": "O 73%, P 27%", "motion": "bends P₈O₂₄ groups"}, {"frequency_cm-1": 528, "symmetry": "Bu (⊥ b)", "relative_intensity": 3, "raman_active": false, "kinetic_energy": "O 88%", "motion": "bends P₈O₂₄ groups"}, {"frequency_cm-1": 539, "symmetry": "Bg", "relative_intensity": null, "raman_active": true, "kinetic_energy": "O 68%, P 32%", "motion": "bends P₈O₂₄ groups"}, {"frequency_cm-1": 540, "symmetry": "Au (∥ b)", "relative_intensity": 3, "raman_active": false, "kinetic_energy": "O 61%, P 22%, Mn 16%", "motion": "bends P₈O₂₄ groups"}, {"frequency_cm-1": 564, "symmetry": "Au (∥ b)", "relative_intensity": 8, "raman_active": false, "kinetic_energy": "O 53%, P 27%, Mn 20%", "motion": "bends P₈O₂₄ groups"}, {"frequency_cm-1": 581, "symmetry": "Bg", "relative_intensity": null, "raman_active": true, "kinetic_energy": "O 78%, P 22%", "motion": "bends P₈O₂₄ groups"}, {"frequency_cm-1": 582, "symmetry": "Ag", "relative_intensity": null, "raman_active": true, "kinetic_energy": "O 65%, P 35%", "motion": "bends P₈O₂₄ groups"}, {"frequency_cm-1": 588, "symmetry": "Au (∥ b)", "relative_intensity": 0, "raman_active": false, "kinetic_energy": "O 80%, P 18%", "motion": "bends P₈O₂₄ groups"}, {"frequency_cm-1": 590, "symmetry": "Bu (⊥ b)", "relative_intensity": 7, "raman_active": false, "kinetic_energy": "O 70%, P 19%", "motion": "bends P₈O₂₄ groups"}, {"frequency_cm-1": 597, "symmetry": "Ag", "relative_intensity": null, "raman_active": true, "kinetic_energy": "O 86%", "motion": "bends P₈O₂₄ groups"}, {"frequency_cm-1": 632, "symmetry": "Bu (⊥ b)", "relative_intensity": 3, "raman_active": false, "kinetic_energy": "O 66%, P 22%", "motion": "bends P₈O₂₄ groups"}, {"frequency_cm-1": 716, "symmetry": "Bu (⊥ b)", "relative_intensity": 2, "raman_active": false, "kinetic_energy": "O 59%, P 40%", "motion": "stretches P–O symmetrically"}, {"frequency_cm-1": 719, "symmetry": "Bg", "relative_intensity": null, "raman_active": true, "kinetic_energy": "P 55%, O 45%", "motion": "stretches P–O"}, {"frequency_cm-1": 723, "symmetry": "Ag", "relative_intensity": null, "raman_active": true, "kinetic_energy": "O 55%, P 45%", "motion": "stretches P–O"}, {"frequency_cm-1": 745, "symmetry": "Au (∥ b)", "relative_intensity": 1, "raman_active": false, "kinetic_energy": "O 52%, P 47%", "motion": "stretches P–O symmetrically"}, {"frequency_cm-1": 761, "symmetry": "Bu (⊥ b)", "relative_intensity": 3, "raman_active": false, "kinetic_energy": "P 74%, O 26%", "motion": "stretches P–O"}, {"frequency_cm-1": 762, "symmetry": "Ag", "relative_intensity": null, "raman_active": true, "kinetic_energy": "O 66%, P 34%", "motion": "stretches P–O symmetrically"}, {"frequency_cm-1": 770, "symmetry": "Au (∥ b)", "relative_intensity": 4, "raman_active": false, "kinetic_energy": "P 59%, O 41%", "motion": "stretches P–O"}, {"frequency_cm-1": 788, "symmetry": "Ag", "relative_intensity": null, "raman_active": true, "kinetic_energy": "P 82%, O 18%", "motion": "stretches P–O"}, {"frequency_cm-1": 879, "symmetry": "Bg", "relative_intensity": null, "raman_active": true, "kinetic_energy": "O 83%, P 17%", "motion": "stretches P–O antisymmetrically"}, {"frequency_cm-1": 909, "symmetry": "Bu (⊥ b)", "relative_intensity": 100, "raman_active": false, "kinetic_energy": "O 79%, P 21%", "motion": "stretches P–O antisymmetrically"}, {"frequency_cm-1": 948, "symmetry": "Au (∥ b)", "relative_intensity": 80, "raman_active": false, "kinetic_energy": "O 81%, P 19%", "motion": "stretches P–O antisymmetrically"}, {"frequency_cm-1": 1000, "symmetry": "Ag", "relative_intensity": null, "raman_active": true, "kinetic_energy": "O 72%, P 28%", "motion": "stretches P–O"}, {"frequency_cm-1": 1000, "symmetry": "Bg", "relative_intensity": null, "raman_active": true, "kinetic_energy": "O 73%, P 27%", "motion": "stretches P–O"}, {"frequency_cm-1": 1028, "symmetry": "Bu (⊥ b)", "relative_intensity": 50, "raman_active": false, "kinetic_energy": "O 73%, P 27%", "motion": "stretches P–O"}, {"frequency_cm-1": 1039, "symmetry": "Bg", "relative_intensity": null, "raman_active": true, "kinetic_energy": "O 84%, P 15%", "motion": "stretches P–O"}, {"frequency_cm-1": 1043, "symmetry": "Au (∥ b)", "relative_intensity": 6, "raman_active": false, "kinetic_energy": "O 71%, P 29%", "motion": "stretches P–O"}, {"frequency_cm-1": 1079, "symmetry": "Bu (⊥ b)", "relative_intensity": 13, "raman_active": false, "kinetic_energy": "O 89%", "motion": "stretches P–O"}, {"frequency_cm-1": 1092, "symmetry": "Au (∥ b)", "relative_intensity": 0, "raman_active": false, "kinetic_energy": "O 94%", "motion": "stretches P–O"}, {"frequency_cm-1": 1093, "symmetry": "Bg", "relative_intensity": null, "raman_active": true, "kinetic_energy": "O 92%", "motion": "stretches P–O"}, {"frequency_cm-1": 1101, "symmetry": "Ag", "relative_intensity": null, "raman_active": true, "kinetic_energy": "O 83%, P 17%", "motion": "stretches P–O"}, {"frequency_cm-1": 1123, "symmetry": "Au (∥ b)", "relative_intensity": 0, "raman_active": false, "kinetic_energy": "O 71%, P 29%", "motion": "stretches P–O"}, {"frequency_cm-1": 1126, "symmetry": "Bu (⊥ b)", "relative_intensity": 15, "raman_active": false, "kinetic_energy": "O 72%, P 28%", "motion": "stretches P–O"}, {"frequency_cm-1": 1142, "symmetry": "Bg", "relative_intensity": null, "raman_active": true, "kinetic_energy": "O 73%, P 27%", "motion": "stretches P–O"}, {"frequency_cm-1": 1175, "symmetry": "Ag", "relative_intensity": null, "raman_active": true, "kinetic_energy": "O 68%, P 32%", "motion": "stretches P–O"}, {"frequency_cm-1": 1195, "symmetry": "Bg", "relative_intensity": null, "raman_active": true, "kinetic_energy": "O 57%, P 43%", "motion": "stretches P–O antisymmetrically"}, {"frequency_cm-1": 1199, "symmetry": "Au (∥ b)", "relative_intensity": 0, "raman_active": false, "kinetic_energy": "O 57%, P 43%", "motion": "stretches P–O antisymmetrically"}, {"frequency_cm-1": 1200, "symmetry": "Ag", "relative_intensity": null, "raman_active": true, "kinetic_energy": "O 57%, P 43%", "motion": "stretches P–O"}, {"frequency_cm-1": 1204, "symmetry": "Bu (⊥ b)", "relative_intensity": 57, "raman_active": false, "kinetic_energy": "O 57%, P 43%", "motion": "stretches P–O antisymmetrically"}, {"frequency_cm-1": 1283, "symmetry": "Bu (⊥ b)", "relative_intensity": 24, "raman_active": false, "kinetic_energy": "O 59%, P 41%", "motion": "stretches P–O"}, {"frequency_cm-1": 1286, "symmetry": "Bg", "relative_intensity": null, "raman_active": true, "kinetic_energy": "O 58%, P 42%", "motion": "stretches P–O antisymmetrically"}, {"frequency_cm-1": 1294, "symmetry": "Au (∥ b)", "relative_intensity": 18, "raman_active": false, "kinetic_energy": "O 58%, P 42%", "motion": "stretches P–O"}, {"frequency_cm-1": 1325, "symmetry": "Ag", "relative_intensity": null, "raman_active": true, "kinetic_energy": "O 58%, P 42%", "motion": "stretches P–O"}]}, "structure": {"cell": {"a": 16.598, "b": 12.298, "c": 5.267, "beta": 101.58}, "sites": [["K", "4i", 0.0964, 0, 0.7293], ["Mn", "4e", 0.25, 0.25, 0], ["P", "8j", 0.0763, 0.2211, 0.1735], ["P", "8j", 0.1875, 0.3807, 0.4854], ["O", "4g", 0, 0.2843, 0], ["O", "4i", 0.3481, 0, 0.5778], ["O", "8j", 0.0499, 0.1224, 0.2896], ["O", "8j", 0.106, 0.3132, 0.3858], ["O", "8j", 0.14, 0.2075, 0.0058], ["O", "8j", 0.2093, 0.3714, 0.7757], ["O", "8j", 0.2476, 0.1447, 0.6639]], "relaxed_in": "r²SCAN+U (U = 1.7 eV on Mn)", "starting_structure": "a calculated one from the Materials Cloud three-dimensional crystals database, as copied in the data set Massive Atomic Diversity"}, "ground_state": {"method": "r²SCAN+U", "program": "dft", "energy_above_hull_meV_per_atom": 0, "magnetic_order": "antiferromagnetic"}, "notes_on_the_results": {"notes": ["The Born charges, as means over directions and each element's atoms, are 1.28 for K, 3.30 for Mn, 3.72 for P and −1.62 for O. A line's dipole needn't follow from the mean Born charges, since their principal values run from 2.42 to 4.13 for Mn, from 2.69 to 4.79 for P and from −3.91 to −0.73 for O."]}, "run_times": {"this_property": ["r²SCAN+U finite-difference Γ-point phonons with their ground state (72 atoms, 18 k-points, spin-polarised): 81 min on 16 vCPUs (AMD EPYC).", "r²SCAN+U single point with Berry-phase polarisation, 57 runs (72 atoms, 3×3×3 k-mesh, spin-polarised): 52 s to 2.2 min each on 16 vCPUs (AMD EPYC), summing to 99 min.", "HSE06 single point (72 atoms, 6 k-points, spin-polarised): 25 min on 16 vCPUs (AMD EPYC).", "HSE06 DFPT permittivity and Born charges with their ground state (72 atoms, 6 k-points, further k-points of its own for the field's response, spin-polarised): 22 min on 32 vCPUs (AMD EPYC).", "Together these used 66 vCPU-hours."]}}